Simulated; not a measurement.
{"material": "AlN with Sc on 25% of the cation sites, with the dopants in quasi-random arrangement 3, stress-free", "series": ["AlN with 12 Sc on cation sites, in a cell of 48 formula units, stress-free: the dopants' arrangement changes", "AlN with n Sc on cation sites, in a cell of 48 formula units, with the dopants in quasi-random arrangement 3, stress-free: the number n changes", "AlN with 12 X on cation sites, in a cell of 48 formula units, with the dopants in quasi-random arrangement 3, stress-free: the element X changes"], "method": "Plane-wave PAW DFT in our DFT code, with static nuclei, in a neutral periodic cell of 48 formula units, Al36Sc12N48. Structures were searched with the learned potential PET-MAD, which also proposed the steps, and relaxed on r²SCAN+rVV10's forces at the k-point (¼, ¼, ¼). Values in r²SCAN, PBEsol and LDA are each relaxed again in that functional, on its own lattice, and HSE06's are single points on the r²SCAN+rVV10 structures. Energies, gaps and charges are taken on four k-points that include Γ, after a search for lower electronic states, which also tries spin in the main method, and in the others if the gap is narrow. A gap is between the last filled and the first empty level there, a defect's included. The smooth cutoff is centred at 570 eV, or 510 eV in HSE06. The cell's size and c/a are free, and it keeps its hexagonal or cubic shape. The cations are in one fixed quasi-random arrangement. Coordinations are Hoppe's effective ones, with their weighted bond lengths. The layered structure is the wurtzite's own cell, relaxed with each column's mean buckling held at zero, so it needn't be a minimum. Rock salt and zinc blende have a quasi-random arrangement of their own. Two cells' levels are lined up by the mean electrostatic potential at their N atoms. There is no vibrational, surface or interface energy.", "known_errors": ["The checks against measurements give mean differences, for r²SCAN+rVV10 unless another method is named. Our marks were set beforehand. A value's is in brackets, and changes between compositions or stresses have to be within 50% of their size, with 80% going the right way.", "The lattice constant a, against AlScN and GaScN films: 0.8% off on 13 values (mark 1%); the changes are 31% off; 9 of 9 go the right way. This met our marks.", "The ratio c/a, against AlScN, AlBN, GaScN and ZnMgO films: 0.9% off on 20 values (mark 1.5%); the changes are 33% off; 12 of 12 go the right way. This met our marks.", "The HSE06 gap, against AlScN, AlBN, AlYN and ZnMgO films: 12% off on 13 values (mark 10%); the changes are 39% off; 7 of 8 go the right way. This missed our marks.", "The dopant's share past which rock salt is lower than wurtzite, against where it first appears in films: 33% off on 4 values (mark 25%). This missed our marks. It's 49% against 35 to 40% in AlScN, 37% against 58% in ZnMgO, and 19% against 30% in AlCrN.", "Other dopants weren't checked, nor the effects of vacancies or strain.", "VASP's r²SCAN+rVV10 differs by 1% on 7 energies (of 339 meV per formula unit on average).", "In undoped crystals, on 33 energies (of 350 meV per formula unit on average), the differences from the RPA are 3% for r²SCAN+rVV10, 5% for r²SCAN, 9% for PBEsol, 6% for LDA and 4% for HSE06.", "A doped cell's stress-free phases are searched twice, the second time harder. So a lower form may remain.", "Another quasi-random arrangement of the dopants changed 36 energies between phases by 5% on average, and 27 meV per formula unit at most."], "energy_over_the_wurtzite_phase_meV_per_formula_unit": {"layered hexagonal (held flat)": {"r²SCAN+rVV10": 96.9, "r²SCAN": 107.6, "PBEsol": 62.3, "LDA": 53.3, "HSE06": 95.6, "methods_agree_on_the_sign": "yes"}, "rock salt": {"r²SCAN+rVV10": 147.4, "r²SCAN": 192.1, "PBEsol": 66.5, "LDA": 45.6, "HSE06": 149.8, "methods_agree_on_the_sign": "yes"}, "zinc blende": {"r²SCAN+rVV10": 77.5, "r²SCAN": 76.6, "PBEsol": 74.7, "LDA": 77.6, "HSE06": 81.3, "methods_agree_on_the_sign": "yes"}}, "lowest_of_these": {"r²SCAN+rVV10": "wurtzite", "r²SCAN": "wurtzite", "PBEsol": "wurtzite", "LDA": "wurtzite", "HSE06": "wurtzite"}, "changes": {"from": "AlN with Sc on 25% of the cation sites, stress-free", "the wurtzite phase's own energy, in meV per formula unit": {"r²SCAN+rVV10": 16.1, "r²SCAN": 16.0, "PBEsol": 13.3, "LDA": 13.5, "HSE06": 15.9, "methods_agree_on_the_sign": "yes"}, "the layered hexagonal (held flat) phase's energy over the wurtzite phase's, in meV per formula unit": {"r²SCAN+rVV10": -14.7, "r²SCAN": -14.7, "PBEsol": -12.5, "LDA": -13.1, "HSE06": -14.1, "methods_agree_on_the_sign": "yes"}, "the rock salt phase's energy over the wurtzite phase's, in meV per formula unit": {"r²SCAN+rVV10": -10.3, "r²SCAN": -10.3, "PBEsol": -8.0, "LDA": -7.8, "HSE06": -10.5, "methods_agree_on_the_sign": "yes"}, "the zinc blende phase's energy over the wurtzite phase's, in meV per formula unit": {"r²SCAN+rVV10": -22.3, "r²SCAN": -22.3, "PBEsol": -18.7, "LDA": -18.9, "HSE06": -22.4, "methods_agree_on_the_sign": "yes"}, "the wurtzite phase's gap, in eV": {"r²SCAN+rVV10": 0.1, "r²SCAN": 0.1, "PBEsol": 0.08, "LDA": 0.09, "HSE06": 0.11, "methods_agree_on_the_sign": "yes"}, "the wurtzite phase's last filled and first empty levels, in eV": {"HSE06": [0.01, 0.12]}}, "phases": {"wurtzite": {"search": "PET-MAD relaxed 51 starts, of which 51 kept this phase, and r²SCAN+rVV10 refined 2.", "r²SCAN+rVV10": {"a_A": 3.222, "c_A": 4.997, "c_over_a": 1.551, "mean_u": 0.3908, "least_and_most_buckling_of_a_column_A": [0.37, 0.62], "volume_per_cation_site_A3": 22.46, "by_element": {"Al": {"coordination": 4.0, "bond_A": 1.905, "bader_charge_e": 2.49}, "Sc": {"coordination": 4.0, "bond_A": 2.062, "bader_charge_e": 1.88}, "N": {"coordination": 3.8, "bond_A": 1.931, "bader_charge_e": -2.34}}}, "r²SCAN": {"a_A": 3.225, "c_A": 5.011}, "PBEsol": {"a_A": 3.228, "c_A": 4.99}, "LDA": {"a_A": 3.204, "c_A": 4.941}, "gap_eV": {"r²SCAN+rVV10": 4.03, "r²SCAN": 4.07, "PBEsol": 3.51, "LDA": 3.49, "HSE06": 4.92}}, "layered hexagonal (held flat)": {"r²SCAN+rVV10": {"a_A": 3.398, "c_A": 4.237, "c_over_a": 1.247, "mean_u": 0.5, "least_and_most_buckling_of_a_column_A": [0.0, 0.0], "volume_per_cation_site_A3": 21.18, "by_element": {"Al": {"coordination": 4.6, "bond_A": 1.969, "bader_charge_e": 2.52}, "Sc": {"coordination": 4.9, "bond_A": 2.1, "bader_charge_e": 1.88}, "N": {"coordination": 4.6, "bond_A": 1.995, "bader_charge_e": -2.36}}}, "r²SCAN": {"a_A": 3.402, "c_A": 4.244}, "PBEsol": {"a_A": 3.405, "c_A": 4.229}, "LDA": {"a_A": 3.379, "c_A": 4.188}, "gap_eV": {"r²SCAN+rVV10": 2.28, "r²SCAN": 2.3, "PBEsol": 1.86, "LDA": 1.81, "HSE06": 3.15}, "last_filled_and_first_empty_levels'_shifts_from_the_wurtzite_phase_eV": {"HSE06": [1.29, -0.48]}}, "rock salt": {"search": "PET-MAD relaxed 51 starts, of which 51 kept this phase, and r²SCAN+rVV10 refined 2.", "r²SCAN+rVV10": {"a_A": 4.17, "volume_per_cation_site_A3": 18.13, "by_element": {"Al": {"coordination": 5.9, "bond_A": 2.056, "bader_charge_e": 2.53}, "Sc": {"coordination": 5.9, "bond_A": 2.15, "bader_charge_e": 1.89}, "N": {"coordination": 5.8, "bond_A": 2.076, "bader_charge_e": -2.37}}}, "r²SCAN": {"a_A": 4.175}, "PBEsol": {"a_A": 4.172}, "LDA": {"a_A": 4.137}, "gap_eV": {"r²SCAN+rVV10": 2.06, "r²SCAN": 2.08, "PBEsol": 1.57, "LDA": 1.5, "HSE06": 2.88}, "last_filled_and_first_empty_levels'_shifts_from_the_wurtzite_phase_eV": {"HSE06": [1.11, -0.93]}}, "zinc blende": {"search": "PET-MAD relaxed 51 starts, of which 51 kept this phase, and r²SCAN+rVV10 refined 2.", "r²SCAN+rVV10": {"a_A": 4.489, "volume_per_cation_site_A3": 22.62, "by_element": {"Al": {"coordination": 4.0, "bond_A": 1.906, "bader_charge_e": 2.48}, "Sc": {"coordination": 4.0, "bond_A": 2.068, "bader_charge_e": 1.87}, "N": {"coordination": 3.9, "bond_A": 1.933, "bader_charge_e": -2.33}}}, "r²SCAN": {"a_A": 4.495}, "PBEsol": {"a_A": 4.494}, "LDA": {"a_A": 4.457}, "gap_eV": {"r²SCAN+rVV10": 3.49, "r²SCAN": 3.53, "PBEsol": 2.98, "LDA": 2.99, "HSE06": 4.26}, "last_filled_and_first_empty_levels'_shifts_from_the_wurtzite_phase_eV": {"HSE06": [-0.23, -0.88]}}}, "r²SCAN+rVV10_structure_of_the_wurtzite_phase": {"cell_A": [[9.665, 0.0, 0.0], [0.0, 11.16, 0.0], [0.0, 0.0, 9.994]], "fractional_positions": {"Al": "0.0011 0.0057 0.9997; 0.1642 0.2477 0.0005; 0.0006 0.1661 0.2516; 0.1676 0.4053 0.2519; 0.9983 0.0041 0.5027; 0.1659 0.2524 0.5022; 0.0013 0.1668 0.7514; 0.1666 0.4129 0.7521; 0.0044 0.4906 0.9971; 0.0032 0.4948 0.5071; 0.1628 0.7458 0.5152; 0.9938 0.6608 0.7542; 0.1670 0.9254 0.7538; 0.3337 0.0118 0.0027; 0.4949 0.2534 0.9990; 0.3347 0.1757 0.2493; 0.4956 0.4165 0.2533; 0.4993 0.2551 0.5045; 0.3325 0.1695 0.7539; 0.4939 0.4138 0.7496; 0.3274 0.4864 0.0005; 0.5076 0.9216 0.2533; 0.3283 0.4943 0.5034; 0.3349 0.6586 0.7512; 0.4957 0.9201 0.7513; 0.8391 0.2492 0.9970; 0.6721 0.0090 0.5102; 0.8367 0.2494 0.5077; 0.6664 0.1729 0.7503; 0.8378 0.4132 0.7508; 0.8367 0.7509 0.0029; 0.6642 0.6665 0.2526; 0.8297 0.9216 0.2504; 0.6669 0.4942 0.5087; 0.6698 0.6697 0.7520; 0.8411 0.9151 0.7514", "Sc": "0.1641 0.7507 0.9745; 0.0032 0.6614 0.2436; 0.1653 0.9211 0.2417; 0.3321 0.0067 0.4934; 0.4986 0.7528 0.9973; 0.3310 0.6578 0.2486; 0.5004 0.7491 0.4963; 0.6717 0.0015 0.9836; 0.6650 0.1652 0.2488; 0.8315 0.4159 0.2491; 0.6641 0.4982 0.9850; 0.8372 0.7528 0.4926", "N": "0.9858 0.0071 0.1889; 0.1649 0.2431 0.1921; 0.0026 0.1684 0.4447; 0.1642 0.4131 0.4442; 0.0009 0.0026 0.6933; 0.1665 0.2487 0.6934; 0.0004 0.1666 0.9405; 0.1651 0.4093 0.9406; 0.0136 0.4869 0.1856; 0.1692 0.7513 0.1788; 0.0120 0.6558 0.4534; 0.1525 0.9070 0.4522; 0.0023 0.4970 0.6973; 0.1648 0.7509 0.7140; 0.9855 0.6530 0.9458; 0.1693 0.9373 0.9462; 0.3496 0.0120 0.1981; 0.4918 0.2585 0.1888; 0.3335 0.1851 0.4393; 0.4996 0.4181 0.4475; 0.3326 0.0044 0.6997; 0.4978 0.2499 0.6942; 0.3316 0.1719 0.9441; 0.4842 0.4091 0.9356; 0.3288 0.4806 0.1908; 0.5060 0.7572 0.2116; 0.3189 0.6589 0.4579; 0.5166 0.9282 0.4438; 0.3302 0.4952 0.6924; 0.4991 0.7506 0.7085; 0.3354 0.6456 0.9411; 0.4845 0.9272 0.9377; 0.6677 0.9911 0.1891; 0.8438 0.2440 0.1861; 0.6672 0.1732 0.4599; 0.8347 0.4139 0.4598; 0.6697 0.0011 0.7062; 0.8362 0.2485 0.6970; 0.6660 0.1838 0.9419; 0.8464 0.4083 0.9411; 0.6504 0.5064 0.1933; 0.8234 0.7557 0.1982; 0.6697 0.6506 0.4420; 0.8325 0.9354 0.4418; 0.6657 0.4989 0.7046; 0.8350 0.7502 0.6990; 0.6786 0.6771 0.9386; 0.8550 0.9093 0.9388"}}, "run_times": ["one phase's search with PET-MAD, and its r²SCAN+rVV10 relaxations in our DFT code (96 atoms): 159 s on 4 vCPUs (AMD EPYC).", "one phase's search with PET-MAD, and its r²SCAN+rVV10 relaxations in our DFT code, 3 runs (96 atoms): 126 to 198 s each on 8 vCPUs (AMD EPYC).", "one phase's search with PET-MAD, and its r²SCAN+rVV10 relaxations in our DFT code, 2 runs (96 atoms): 60 to 69 s each on 16 vCPUs (AMD EPYC).", "one route's r²SCAN+rVV10 relaxations and elastic bands in our DFT code, with starts and steps from PET-MAD (96 atoms): 291 s on 16 vCPUs (AMD EPYC).", "r²SCAN+rVV10 single points in our DFT code, with a search for lower electronic states and Bader charges (96 atoms): 270 s on 16 vCPUs (AMD EPYC).", "the phases, bands and saddle relaxed again in r²SCAN, in our DFT code, with steps from PET-MAD (96 atoms): 706 s on 8 vCPUs (Intel Xeon).", "r²SCAN single points in our DFT code, with a search for lower electronic states (96 atoms): 111 s on 16 vCPUs (AMD EPYC).", "the phases, bands and saddle relaxed again in PBEsol, in our DFT code, with steps from PET-MAD (96 atoms): 803 s on 8 vCPUs (Intel Xeon).", "PBEsol single points in our DFT code, with a search for lower electronic states (96 atoms): 60 s on 16 vCPUs (Intel Xeon).", "the phases, bands and saddle relaxed again in LDA, in our DFT code, with steps from PET-MAD (96 atoms): 527 s on 8 vCPUs (Intel Xeon).", "LDA single points in our DFT code, with a search for lower electronic states (96 atoms): 24 s on 16 vCPUs (AMD EPYC 9R45).", "HSE06 single points in our DFT code, with a search for lower electronic states (96 atoms): 33 s on one H100."]}